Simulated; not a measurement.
{"formula": "LiSrAlF6", "space_group": "P-31c", "property": "relaxed structure and formation energy", "method": {"name": "r²SCAN", "program": "dft", "known_error": "On oxides and halides in our tests, it missed measured formation enthalpies by 0.07 eV per atom and volumes by 1% on average. Its competing phases and elements may have used one too. Put on one zero, their energies agreed within 0.13 meV per atom in nine of ten, but about one magnetic run in fifty ended in another state."}, "notes": ["A learned potential took the relaxation's first steps, and DFT finished it. No distortion of lower symmetry was looked for, except any that an order of spins or orbitals brings, so the crystal may be unstable against one.", "The hull is built from a list of measured and predicted phases of these elements, in the same method. Most of those were relaxed by a learned potential and then loosely by DFT, which in a few left the potential's cell as it was.", "The formation energy is relative to bcc Li, fcc Sr (ferromagnetic in r²SCAN, unlike the real metal; the moments lower that metal by about 8 meV per Sr atom), fcc Al and F₂ molecules.", "The gap of a halide in r²SCAN is typically 25 to 35% too narrow, by our tests."], "values": {"formation_energy_eV_per_atom": -3.867, "energy_above_hull_meV_per_atom": 0, "cohesive_energy_eV_per_atom": 5.23, "band_gap_eV": 8.35, "gap_is_direct": false, "least_direct_gap_eV": 8.38, "density_g_per_cm3": 3.43, "volume_Å3_per_atom": 12.68, "magnetic_order": "none", "dimensions_of_bonding": 3, "is_polar": false, "nearest_neighbours_Å": {"Al–F": 1.81, "Li–F": 2.01, "Sr–F": 2.43}, "neighbours": {"Li": "6 F at 2.01 Å [LiF₆ octahedron, angles 75 to 96°]", "Sr": "6 F at 2.43 Å [SrF₆ octahedron, angles 84 to 96°]", "Al": "6 F at 1.81 Å [AlF₆ octahedron, angles 85 to 94°]", "F": "1 Al at 1.81 Å, 1 Li at 2.01 Å and 1 Sr at 2.43 Å"}, "shortest_distances_of_other_pairs_Å": {"Li–Al": 2.92, "Li–Sr": 3.89, "Sr–Al": 3.89}, "lowest_mixture_of_other_formulas": [{"formula": "Li2Sr7Al6F34", "space_group": "C2/m", "share_of_atoms": 0.681, "formation_energy_eV_per_atom": -4.001, "structure_is_by_analogy": true}, {"formula": "Li3AlF6", "space_group": "C2/c", "share_of_atoms": 0.278, "formation_energy_eV_per_atom": -3.476, "structure_is_from": "the Materials Project"}, {"formula": "SrF2", "space_group": "Fm-3m", "share_of_atoms": 0.042, "formation_energy_eV_per_atom": -4.24, "structure_is_from": "the Materials Project"}], "energy_above_that_mixture_meV_per_atom": -2}, "measured": ["Measured: density 3.45 g/cm³ (trigonal, 300 K).", "Measured: optical gap 10.4 eV (optical absorption edge)."], "structure": {"cell": {"a": 5.06, "c": 10.293}, "sites": [["Li", "2c", "1/3", "2/3", 0.25], ["Sr", "2b", 0, 0, 0], ["Al", "2d", "2/3", "1/3", 0.25], ["F", "12i", 0.029, 0.3862, 0.6491]], "relaxed_in": "r²SCAN", "before_relaxation": {"source": "a calculated one from the Materials Project", "space_group": "P2_1/c", "cell": {"a": 5.04, "b": 8.697, "c": 10.25, "beta": 90.18}, "sites": [["Li", "4e", 0.238, 0.0839, 0.2536], ["Sr", "4e", 0.2464, 0.7394, 0.5], ["Al", "4e", 0.2606, 0.0827, 0.7504], ["F", "4e", 0.0279, 0.5612, 0.6463], ["F", "4e", 0.1031, 0.5619, 0.1501], ["F", "4e", 0.1181, 0.2325, 0.6514], ["F", "4e", 0.3749, 0.2389, 0.8532], ["F", "4e", 0.4371, 0.5533, 0.352], ["F", "4e", 0.4457, 0.5786, 0.8492]]}}, "notes_on_the_results": {"notes": ["The crystal's relaxation began in space group P2_1/c with 36 atoms in the primitive cell, and ended within 0.03 Å of the higher symmetry of space group P-31c.", "Through its 6 F, Li shares edges with 3 Al, and corners with 6 Sr. Through its 6 F, Sr shares corners with 6 Li and 6 Al. Through its 6 F, Al shares edges with 3 Li, and corners with 6 Sr.", "Another structure of this formula, one from the Materials Project in space group P2_1/c, lies 9 meV per atom above the crystal.", "The relaxed crystal is itself among the listed phases, one from the Materials Project, and the Materials Project or the COD lists a sample in that entry's space group, which needn't be the relaxed crystal's.", "No moments survive from a start with parallel spins.", "The band gap is indirect, from a point near k = (0.21, 0.21, 0.33) to Γ. The least direct gap lies at Γ. Here k is in the reciprocal axes of the conventional cell."]}, "run_times": {"relaxation_and_ground_state": ["The learned potential PET-MAD, first guess at the structure, which DFT may not use (36 atoms): 15 s on 4 vCPUs (Intel Xeon).", "r²SCAN single point (36 atoms, 24 k-points, spin-polarised): 13 s on 16 vCPUs (AMD EPYC).", "r²SCAN single point, 2 runs (18 atoms): 13 s (48 k-points, spin-polarised) and 17 s (256 k-points) on 4 vCPUs (AMD EPYC).", "r²SCAN relaxation, 3 runs (36 atoms): from 15 s (24 k-points, 5 steps) to 19 s (24 k-points, 6 steps) on 16 vCPUs (AMD EPYC), summing to 51 s.", "r²SCAN relaxation (18 atoms, 48 k-points, 2 steps): 11 s on 4 vCPUs (AMD EPYC).", "r²SCAN single point with band energies, 3 runs (18 atoms, 48 k-points): from 11 s (bands at 21 k-points) to 14 s (bands at 35 k-points) on 4 vCPUs (AMD EPYC), summing to 38 s.", "Together these used 23 vCPU-minutes."]}}